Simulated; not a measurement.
{"material": "amorphous SiO₂/largely crystalline HfO₂ with an oxide layer of Sr", "family": "dipole layers between amorphous silica and largely crystalline hafnia", "design": {"dopant": "Sr", "codopant": null, "share": 50}, "added_cations_1e14_per_cm2": {"Sr": 7.26}, "method": "Learned potentials made this structure. NEP89 quenched the two films, and PET-MAD relaxed them, and then, with every mass set to 25 u, melted the middle of the stack at 5000 K, held it at 3200 K for 4.5 ps, cooled it to 1400 K in 9 ps and then to 100 K, and relaxed it. r²SCAN at 500 eV (PAW, Γ point, dipole correction) then relaxed it for up to 12 steps, towards 0.12 eV/Å. Atoms tagged 0 stayed where the potentials put them, and those tagged 2 moved as one body. The undoped stacks' and crystalline oxides' values were calculated beforehand in the DFT code, with the same PAW files. A threshold shift is the vacuum step of a blank, which is the same stack with a layer of HfO₂, less this stack's.", "check_against_measurements": "This method missed its check: for six elements, differences between mean shifts were 0.32 V off, where 0.25 was allowed and predicting no change gives 0.44. That supports a large change's direction, and not its size. The other quantities are unchecked. Measured with Sr alone, in other stacks: the most negative of five caps of unknown dose (Kirsch et al., Applied Physics Letters, 2008), whose shifts were 0.25 to 0.6 V in size (Sivasubramani et al., VLSI Symposium 2007).", "limits": "There is no silicon channel, gate metal or fixed charge, and the layer was put at the interface by hand. The potentials have no explicit long-range electrostatics. PET-MAD's energies favour large dipoles more than r²SCAN's do, so it probably exaggerates differences between layers. The slab's free faces can set its gap. The melt's height is fixed by an assumed volume for each oxide, which the added thickness mostly repeats.", "note": "This is one small glass. Its step scatters from glass to glass by 0.6 to 1.2 V, depending on the layer, so only the mean of many is a prediction. A state's shares are as the DFT code divides it among the atoms, and another division would give other shares.", "zero_of_the_shifts": "The blank only adds HfO₂ to HfO₂, which should shift nothing, yet its vacuum step lies 0.26 ± 0.05 V from that of the stack with no layer, for an unknown cause. So the zero of these shifts is unsure by about that much, and those from the blank were mostly more negative than the measured ones.", "threshold_shift_of_all_cells_V": {"mean": -1.185, "standard_error": 0.085, "cells": 127, "mean_from_the_stack_with_no_layer": -0.909}, "r2SCAN": {"vacuum_step_hafnia_less_silica_eV": 0.151, "slab_gap_eV": 2.922, "highest_filled_state_shares": {"O": 0.91, "Si": 0.02, "Hf": 0.02, "Sr": 0.05}, "lowest_empty_state_shares": {"O": 0.58, "Si": 0.39, "Hf": 0.0, "Sr": 0.03}, "threshold_shift_V": -1.503, "largest_force_left_eV_per_angstrom": 0.091, "dopants": {"Sr": {"effective_coordination_number": 5.37, "oxygen_bond_angstrom": 2.531, "share_of_its_oxygens_on_Si": 0.39, "share_of_its_oxygens_on_Hf": 0.74}}, "Si_O_Si_bridges": 41, "oxygens_on_one_Si": 12, "O_O_bonds": 0}, "structure_from_the_learned_potentials": {"cell_angstrom": [10.5, 10.5, 29.0], "elements": "O O O O Si O O Si O Si O Si O O O O O Si Si O O Si Si Si O Si O O O Si O O O Si Si O O O Si O Si O O Si O Si O O Si O O O O O Si O O O O O O Si O Si Si O O O Si O O Si O O Hf O O O O O Hf O Hf Hf O O O Hf Hf O Hf Hf O O Hf Hf O O O O O O O O O Hf O O Hf Hf O O O O O O O Hf O O O Hf Hf Hf O Hf Hf O O O Hf O O O Hf O O O Hf O Hf O Hf O O O Sr Sr O Sr Sr Sr Sr O O O Sr Sr O O", "tags": "1110101011001110101010100111111101010000011100000000000110011100111100011122121222121121222221111111221212212122121121211121112222122112211121221111111111111111", "positions_angstrom": [[5.246, 6.873, 10.16], [7.951, 8.139, 9.821], [9.331, 1.778, 12.536], [5.884, 2.443, 5.523], [9.358, 1.166, 14.154], [0.564, 1.267, 5.438], [6.907, 2.62, 11.89], [8.22, 1.629, 8.323], [8.86, 5.836, 9.089], [5.648, 6.638, 11.746], [4.979, 0.571, 7.288], [3.121, 4.092, 7.705], [9.095, 9.201, 11.983], [0.831, 8.323, 10.243], [0.994, 8.053, 12.946], [8.508, 2.124, 5.283], [7.869, 0.626, 14.534], [9.2, 8.319, 5.9], [1.778, 7.944, 8.951], [8.0, 7.351, 5.294], [5.396, 0.687, 9.893], [5.835, 0.018, 8.541], [6.528, 10.287, 15.021], [1.862, 1.843, 8.8], [3.276, 1.653, 5.654], [4.635, 7.837, 9.016], [8.595, 1.881, 9.891], [3.183, 4.56, 9.32], [0.482, 4.448, 10.093], [1.866, 5.274, 9.944], [8.768, 4.104, 11.181], [1.563, 6.349, 8.809], [7.012, 6.582, 7.571], [9.559, 5.204, 10.374], [3.934, 6.487, 6.192], [3.209, 8.469, 9.502], [9.583, 1.3, 7.52], [5.411, 6.386, 5.498], [4.66, 1.943, 6.472], [0.157, 7.94, 5.251], [6.974, 6.236, 5.97], [9.696, 2.316, 15.271], [1.921, 6.085, 11.373], [8.44, 2.52, 11.383], [1.915, 0.639, 7.708], [9.534, 1.0, 5.916], [1.792, 3.168, 7.837], [2.84, 7.321, 5.333], [8.152, 7.243, 8.531], [7.395, 0.229, 8.135], [2.162, 9.77, 5.447], [4.149, 7.168, 7.634], [7.429, 4.682, 5.651], [3.195, 5.057, 6.418], [1.643, 8.293, 5.83], [5.347, 3.212, 13.76], [7.133, 7.237, 12.068], [9.048, 9.944, 5.649], [7.467, 2.858, 7.565], [0.02, 0.096, 14.236], [5.794, 5.035, 11.989], [8.367, 7.994, 11.387], [4.41, 3.12, 7.562], [1.981, 0.748, 6.063], [6.542, 3.903, 12.913], [1.793, 1.677, 10.308], [5.707, 8.906, 8.548], [7.85, 4.364, 13.715], [7.337, 3.072, 5.957], [9.196, 7.953, 7.503], [1.437, 8.235, 7.427], [0.802, 7.335, 11.602], [7.138, 3.302, 19.937], [9.12, 8.777, 17.705], [2.099, 0.592, 23.321], [0.346, 6.99, 23.746], [7.305, 3.665, 16.25], [2.102, 9.838, 21.737], [8.148, 6.041, 18.651], [5.6, 9.846, 21.734], [9.098, 0.593, 23.319], [5.599, 7.319, 21.935], [9.119, 9.537, 19.568], [5.599, 0.595, 23.318], [5.882, 7.873, 18.118], [5.75, 0.921, 15.941], [5.599, 2.069, 21.928], [3.788, 8.871, 13.813], [7.35, 8.432, 22.217], [7.35, 4.55, 23.691], [5.599, 5.845, 23.322], [0.35, 3.178, 22.22], [3.85, 4.549, 23.694], [0.628, 4.464, 15.009], [9.011, 4.469, 15.431], [1.298, 2.978, 16.237], [3.007, 10.138, 12.628], [3.374, 5.98, 19.265], [5.057, 2.733, 17.712], [9.745, 0.731, 19.055], [0.349, 4.548, 23.691], [9.1, 7.314, 21.925], [2.106, 4.018, 17.637], [7.352, 6.992, 23.744], [7.33, 8.566, 20.159], [7.35, 3.182, 22.217], [2.099, 7.311, 21.931], [0.653, 5.848, 19.445], [3.848, 8.43, 22.221], [9.504, 4.694, 19.247], [7.349, 9.8, 23.692], [0.348, 9.798, 23.688], [9.767, 3.843, 17.476], [2.099, 2.061, 21.93], [0.379, 8.676, 20.122], [1.918, 8.169, 17.737], [3.847, 6.991, 23.749], [3.713, 0.887, 16.737], [9.1, 2.064, 21.93], [9.748, 6.601, 11.358], [4.215, 0.37, 18.728], [2.232, 4.35, 19.525], [3.848, 3.181, 22.219], [5.371, 3.446, 15.823], [1.744, 1.18, 17.194], [1.986, 7.507, 19.48], [2.099, 5.841, 23.323], [5.598, 4.597, 21.736], [3.848, 1.741, 23.746], [3.85, 9.799, 23.695], [5.545, 9.361, 19.44], [7.348, 1.742, 23.743], [9.097, 9.842, 21.734], [8.746, 6.398, 15.837], [5.564, 2.104, 19.464], [9.1, 4.591, 21.733], [0.349, 1.739, 23.749], [0.48, 3.289, 20.083], [7.767, 7.535, 17.123], [2.774, 7.433, 14.807], [9.099, 5.844, 23.317], [6.778, 0.494, 19.155], [0.35, 8.427, 22.217], [2.101, 4.59, 21.738], [3.789, 3.066, 20.121], [4.529, 7.234, 12.706], [3.916, 7.189, 16.836], [1.601, 0.778, 19.594], [4.694, 5.218, 15.762], [4.79, 1.15, 12.077], [8.278, 1.657, 17.338], [0.732, 10.424, 11.943], [0.739, 8.645, 15.566], [3.235, 2.578, 15.55], [3.798, 8.478, 20.12], [3.508, 9.775, 15.675], [5.917, 5.772, 19.652], [2.991, 5.323, 13.939], [6.97, 8.964, 15.847], [5.608, 9.896, 13.741]]}, "structure_after_r2SCAN": {"cell_angstrom": [10.5, 10.5, 29.0], "elements": "O O O O Si O O Si O Si O Si O O O O O Si Si O O Si Si Si O Si O O O Si O O O Si Si O O O Si O Si O O Si O Si O O Si O O O O O Si O O O O O O Si O Si Si O O O Si O O Si O O Hf O O O O O Hf O Hf Hf O O O Hf Hf O Hf Hf O O Hf Hf O O O O O O O O O Hf O O Hf Hf O O O O O O O Hf O O O Hf Hf Hf O Hf Hf O O O Hf O O O Hf O O O Hf O Hf O Hf O O O Sr Sr O Sr Sr Sr Sr O O O Sr Sr O O", "tags": "1110101011001110101010100111111101010000011100000000000110011100111100011122121222121121222221111111221212212122121121211121112222122112211121221111111111111111", "positions_angstrom": [[5.155, 6.956, 10.178], [7.874, 8.116, 9.81], [9.154, 1.88, 12.532], [5.884, 2.443, 5.523], [9.154, 1.312, 14.159], [0.564, 1.267, 5.438], [6.74, 2.741, 11.814], [8.22, 1.629, 8.323], [8.893, 5.846, 9.024], [5.511, 6.755, 11.774], [4.979, 0.571, 7.288], [3.121, 4.092, 7.705], [8.931, 9.288, 11.931], [0.75, 8.367, 10.186], [0.737, 8.126, 12.878], [8.508, 2.124, 5.283], [7.667, 0.796, 14.537], [9.2, 8.319, 5.9], [1.748, 7.972, 8.951], [8.0, 7.351, 5.294], [5.375, 0.694, 9.878], [5.835, 0.018, 8.541], [6.246, 10.53, 14.916], [1.862, 1.843, 8.8], [3.276, 1.653, 5.654], [4.591, 7.886, 9.004], [8.537, 1.899, 9.895], [3.154, 4.577, 9.32], [0.455, 4.472, 10.093], [1.837, 5.305, 9.941], [8.67, 4.152, 11.108], [1.557, 6.373, 8.801], [7.012, 6.582, 7.571], [9.522, 5.224, 10.345], [3.934, 6.487, 6.192], [3.169, 8.536, 9.47], [9.583, 1.3, 7.52], [5.411, 6.386, 5.498], [4.66, 1.943, 6.472], [0.157, 7.94, 5.251], [6.974, 6.236, 5.97], [9.484, 2.504, 15.231], [1.841, 6.167, 11.35], [8.284, 2.595, 11.359], [1.915, 0.639, 7.708], [9.534, 1.0, 5.916], [1.792, 3.168, 7.837], [2.84, 7.321, 5.333], [8.152, 7.243, 8.531], [7.395, 0.229, 8.135], [2.162, 9.77, 5.447], [4.149, 7.168, 7.634], [7.429, 4.682, 5.651], [3.195, 5.057, 6.418], [1.643, 8.293, 5.83], [5.146, 3.359, 13.679], [7.019, 7.306, 12.092], [9.048, 9.944, 5.649], [7.467, 2.858, 7.565], [-0.198, 0.225, 14.227], [5.617, 5.149, 11.937], [8.24, 8.039, 11.389], [4.41, 3.12, 7.562], [1.981, 0.748, 6.063], [6.368, 4.019, 12.852], [1.836, 1.703, 10.314], [5.688, 8.916, 8.514], [7.684, 4.518, 13.603], [7.337, 3.072, 5.957], [9.196, 7.953, 7.503], [1.437, 8.235, 7.427], [0.678, 7.39, 11.539], [6.625, 3.598, 19.815], [8.571, 9.048, 17.628], [1.542, 0.899, 23.181], [-0.21, 7.298, 23.605], [6.947, 3.956, 16.058], [1.546, 10.146, 21.597], [7.578, 6.296, 18.51], [5.043, 10.153, 21.594], [8.541, 0.9, 23.179], [5.042, 7.626, 21.794], [8.558, 9.897, 19.448], [5.042, 0.903, 23.178], [5.415, 8.165, 17.975], [5.514, 1.186, 15.844], [5.042, 2.376, 21.788], [3.606, 9.056, 13.804], [6.793, 8.74, 22.077], [6.793, 4.857, 23.55], [5.042, 6.152, 23.182], [-0.206, 3.485, 22.079], [3.294, 4.856, 23.554], [0.334, 4.715, 14.935], [8.75, 4.751, 15.399], [1.029, 3.088, 16.031], [2.777, 10.274, 12.61], [2.809, 6.259, 19.097], [4.681, 2.931, 17.575], [9.301, 1.032, 18.875], [-0.208, 4.855, 23.55], [8.543, 7.621, 21.784], [1.624, 4.11, 17.54], [6.795, 7.3, 23.604], [6.805, 8.82, 20.04], [6.793, 3.49, 22.076], [1.542, 7.618, 21.791], [0.109, 6.134, 19.294], [3.291, 8.738, 22.081], [8.953, 4.98, 19.166], [6.793, 10.107, 23.552], [-0.209, 10.105, 23.548], [9.219, 4.176, 17.396], [1.542, 2.368, 21.79], [-0.182, 8.981, 19.972], [1.363, 8.383, 17.558], [3.29, 7.298, 23.609], [3.447, 1.096, 16.635], [8.544, 2.371, 21.79], [9.657, 6.624, 11.316], [3.796, 0.662, 18.637], [1.682, 4.63, 19.393], [3.292, 3.489, 22.079], [5.036, 3.69, 15.716], [1.474, 1.341, 17.002], [1.408, 7.79, 19.324], [1.542, 6.149, 23.183], [5.042, 4.904, 21.596], [3.292, 2.048, 23.605], [3.294, 10.107, 23.554], [5.052, 9.614, 19.332], [6.791, 2.05, 23.603], [8.54, 10.149, 21.594], [8.496, 6.704, 15.733], [5.084, 2.36, 19.385], [8.543, 4.898, 21.593], [-0.208, 2.046, 23.608], [-0.077, 3.59, 19.954], [7.316, 7.76, 17.003], [2.463, 7.675, 14.701], [8.542, 6.151, 23.177], [6.348, 0.754, 19.102], [-0.207, 8.735, 22.076], [1.545, 4.897, 21.598], [3.271, 3.36, 19.967], [4.415, 7.415, 12.716], [3.443, 7.444, 16.793], [1.14, 1.064, 19.421], [4.324, 5.459, 15.706], [4.528, 1.32, 11.958], [7.811, 1.958, 17.225], [0.527, 10.519, 11.946], [0.155, 8.534, 15.376], [2.936, 2.775, 15.356], [3.255, 8.767, 19.952], [3.468, 9.916, 15.67], [5.352, 6.042, 19.509], [2.656, 5.542, 13.914], [6.568, 9.134, 15.662], [5.382, 10.206, 13.585]]}, "run_times": ["melt and quench of 2 cells with the learned potential PET-MAD, 64 runs (160 atoms): 2,060 to 5,392 s each on 4 vCPUs (AMD EPYC, Intel Xeon).", "r²SCAN relaxation, 127 runs (160 atoms): 83 to 706 s each on 16 vCPUs (AMD EPYC, Intel Xeon).", "HSE06 single point, 4 runs (160 atoms): 406 to 810 s each on 16 vCPUs (AMD EPYC, Intel Xeon)."]}